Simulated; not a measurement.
{"formula": "ScTaO4", "space_group": "Pnc2", "property": "point defect", "of": {"defect": "W on Ta's site"}, "method": {"name": "HSE06 supercell at one k-point, with the atoms held where r²SCAN left them after a search in PBEsol, and corrected for its size", "program": "VASP 6.6.1, with our DFT code for the band gap and the permittivities, and pydefect 0.10.1 for the correction"}, "notes": ["Charges from +1 to −3 were calculated, in a supercell of 96 atoms whose images lie 11.1 Å apart. There, at one mean-value k-point, away from Γ, VASP relaxed 21 defect structures with PBEsol, and then, with r²SCAN, the best at each charge that the defect held. A relaxation stops, often at its first step in the second functional, once it is predicted to gain under 4 meV more in the first or 8 meV in the second, and that gain is counted. One that runs out of steps may have up to 50 meV left. The size correction (after Kumagai and Oba) uses a static permittivity of 21 to 27 by axis.", "Where W has a partly filled d or f shell, its levels are less sure, since its structures and spins come from semilocal functionals, and a hybrid too can misplace such a shell.", "Each charge's spin was chosen at a k-point that splits degenerate levels, and in PBEsol unless another came close there, so a higher one may be the true one. Only the nearest neighbours are listed, so longer bonds may be left out.", "In such a compound of Ta, HSE06's gap may be too wide as well as too narrow, and the levels' depths err with it.", "Spin–orbit coupling is left out, though it is strong in the 5d shell of W, so any level or spin that involves that shell is less sure.", "The remaining notes are on the crystal's structure and ground state.", "In a wide-gap oxide of Ti, V, Nb, Ta, Mo or W, the gap in r²SCAN is typically 0 to 15% below the measured edge of absorption, by our tests."], "caution": "Some of these results are doubtful; see the notes after them.", "structure": {"cell": {"a": 5.141, "b": 4.781, "c": 5.686}, "sites": [["Sc", "2a", 0, 0, 0], ["Ta", "2b", 0.5, 0, 0.354], ["O", "4c", 0.1862, 0.212, 0.2857], ["O", "4c", 0.342, 0.738, 0.5638]], "relaxed_in": "r²SCAN", "starting_structure": "a calculated one from the Alexandria database"}, "values": {"host_band_gap_eV": 5.24, "stable_charges": [1, 0, -1, -2], "transition_levels": [{"charges": "+1/0", "above_valence_band_eV": 3.56, "below_conduction_band_eV": 1.68}, {"charges": "0/-1", "above_valence_band_eV": 4.37, "below_conduction_band_eV": 0.87}, {"charges": "-1/-2", "above_valence_band_eV": 4.84, "below_conduction_band_eV": 0.4}]}, "ground_state": {"method": "r²SCAN", "program": "our DFT code", "energy_above_hull_meV_per_atom": 17, "magnetic_order": "none"}, "notes_on_the_results": {"notes": ["VASP then ran HSE06 on five of the defect's structures and on the perfect cell, with the atoms held. Those are the states that were stable in r²SCAN or might become so, with any other spin that lay lowest in PBEsol but that neither of the two could hold, and the hybrid hasn't tested any other charge. The valence-band top is the perfect cell's highest level, moved by r²SCAN's step from its k-point to the true top, and the gap of 5.2 eV is HSE06's by our DFT code. These values leave out spin–orbit coupling, which narrows the ground state's gap by 0.02 eV.", "As the Fermi level rises through the gap, the defect's charge goes from +1 to 0, then −1, then −2. (+1/0) lies 3.56 eV above the valence-band top and 1.68 eV below the conduction-band bottom. (0/−1) lies 4.37 eV above the valence-band top and 0.87 eV below the conduction-band bottom. (−1/−2) lies 4.84 eV above the valence-band top and 0.40 eV below the conduction-band bottom.", "Counting from the valence-band top, the study from r²SCAN's energies, in the same gap, has (+1/0) at 3.72 eV; (0/−1) at 4.42 eV; (−1/−2) at 4.77 eV.", "At a charge of +1, it has 6 O at 1.83 to 2.12 Å, where Ta had 6 O at 1.91 to 2.16 Å. At a charge of 0, with one unpaired electron and 82% of the atoms' spin on one W, it has 6 O at 1.88 to 2.12 Å, where Ta had 6 O at 1.91 to 2.16 Å. At a charge of −1, with two unpaired electrons and 86% of the atoms' spin on one W, it has 6 O at 1.97 to 2.12 Å, where Ta had 6 O at 1.91 to 2.16 Å. At a charge of −2, with three unpaired electrons and 82% of the atoms' spin on one W, it has 6 O at 2.05 to 2.09 Å, where Ta had 6 O at 1.91 to 2.16 Å.", "In HSE06 some of the charge is in a band at a charge of −3, so that state is left out.", "At a charge of −2, HSE06 leaves a force of 0.8 eV/Å, net of any in the perfect cell, on an atom, so that state might gain up to some tenths of an eV by relaxing.", "The remaining notes are on the crystal's structure and ground state.", "The crystal lies 17 meV per atom above another structure of this formula, one from the Materials Project in space group P2/c."], "on_the_method": {"known_error": "Twenty donors' levels were 0.13 eV from measured ones on average, but the eight deeper than 0.1 eV were 0.3 off and the worst 1.2."}}, "run_times": {"this_property": ["Our DFT code, r²SCAN single point (12 atoms, 72 k-points): 10 s on 4 vCPUs (AMD EPYC).", "Our DFT code, HSE06 single point with band energies (12 atoms, 36 k-points, bands at 1 k-point): 24 s on 16 vCPUs (AMD EPYC).", "Our DFT code, r²SCAN single point with band energies (12 atoms, 128 k-points, bands at 4 k-points): 13 s on 4 vCPUs (AMD EPYC).", "Our DFT code, r²SCAN DFPT Γ-point phonons, permittivity and Born charges with their ground state (12 atoms, 72 k-points, further k-points of its own for the field's response): 25 s on 16 vCPUs (AMD EPYC).", "pydefect, finite-size charge corrections, 28 runs: 2 to 4 s each on 4 vCPUs, summing to 78 s.", "Its runs, timed or not, include those on the perfect crystal, and the semilocal search for the defect's structures."]}}